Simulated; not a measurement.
{"step": "AlH3(N(CH3)3)* → AlH2(N(CH3)3)* + H*", "covered_by": "(Cp)*, 6 in the cell, or 3.3 a nm²", "abbreviations": {"Cp": "cyclopentadienyl, C5H5"}, "face": "θ-CuAl₂(001)", "about": "Part of a network of reactions for the thermal atomic layer deposition of CuAl2 on itself. The slab was cut from the crystal at rev-vdW-DF2's lattice (a = 6.044, c = 4.870 Å), and is 7.1 Å thick, with its lowest 55% of atoms held and Al outermost. In rev-vdW-DF2 it had the lowest surface energy of 29 endings of 9 low-index faces that aren't polar, each in its smallest cell, at chemical potentials midway between those of the film's equilibria with its two neighbouring solids. In rev-vdW-DF2's tests of this slab with Cl, CO and an adatom, a finer k-mesh than the energies' moved an energy of adsorption by up to 0.07 eV (5.8%), a wider cell (where the site was the same) by 0.02 eV (1.8%), and more held layers by 0.10 eV (8.0%), where the percentages are of those energies' mean size. The film is taken to be this form of the crystal, though it may grow in another, or be amorphous.", "method": "Plane-wave PAW DFT in our DFT code. rev-vdW-DF2 made the structures and vibrations, from starts that learned potentials proposed, and r²SCAN+rVV10, optB88-vdW and RPBE are single points on those structures. optB88-vdW is close kin to rev-vdW-DF2, so their agreement shows little. RPBE has no dispersion, so it binds large fragments too weakly, to the slab and to each other. A star marks what is adsorbed. Energies are electronic, with no zero-point energy unless they say so. PET-MAD ran with D3 dispersion. The slab is Al80Cu30, with its lowest 60 atoms held, in a cell of 1.83 nm² by 30 Å, with a dipole correction. Its k-mesh is 2×2 shifted for structures and 3×3 for energies, which are extrapolated from a Gaussian smearing of 0.2 eV. Each energy had a search for lower electronic states. rev-vdW-DF2's also tested for a magnet, and the other methods have spin only where it found one. In a bond or a structure the slab's atoms are marked (s) and the layer's (l), and z is from the slab's highest atom under the layer alone. Atoms count as bonded within 1.22 times the sum of their covalent radii plus 0.1 Å, and hollows of different stacking aren't told apart. Wavenumbers are with the slab held still, so by the reduced mass the stretch of a bond to one of its atoms is too low, by up to about half where that atom is much the lighter. The layer is held still too, so the stretch of a heavy atom's bond to one of its light atoms can be several times too low. The layer's copies are spectators, and whatever the equation names is added to them. Every structure has that same count, which stay whole on the slab but are arranged anew, and its energy is taken against the layer alone, as its own search arranged it, which needn't be the lowest way. What is added can squeeze the spectators into the rest of a small cell, which can cost more than on a wide face at this coverage. Only a metal atom that is added, bare or in a complex, may bond to spectators, and not if one of its ligands is their like. Any other bond to one counts as another species, and so as another step. Whether such a layer would form, or last at a process's temperature, isn't tested here. Each reactant and product is at its lowest found, in a cell of its own with the whole layer. But AlH3(N(CH3)3)* was sought by landing the free molecule, so a lower form may lie behind a barrier. A path may pass through such a form, and the values still count from the given one.", "the_layer_alone_in_rev-vdW-DF2": {"copies_by_their_bonds": {"C to 1 Al (×3)": 3, "C to 1 Al": 2, "C to 1 Al (×2)": 1}}, "search": "The learned potential PET-MAD began 18 scans and 40 guesses with the bonds half made, tried tops in 80 further arrangements of the spectators, and refined the lowest.", "known_errors": ["Against 15 barriers of small molecules on Ru, Rh, Ir and NiAl, derived from measurements (three are those of functionals that match molecular beams, one of them RPBE), the mean absolute error was 0.41 eV (46% of the mean size) in rev-vdW-DF2, 0.50 (55%) in r²SCAN+rVV10, 0.35 (39%) in optB88-vdW and 0.16 (18%) in RPBE. On average rev-vdW-DF2 put the 7 from the gas 0.56 eV (77%) too low, the 5 splittings on the surface 0.29 eV (31%) too low and the 3 recombinations 0.28 eV (22%) too high. In rev-vdW-DF2, 29 differences between them of over 0.2 eV (0.87 on average) were 58% off, and 86% had the right sign. So rev-vdW-DF2 missed our pass mark (0.2 eV and 25%, with differences under 50% off and 85% right in sign). RPBE met it. Trends between faces are barely tested. No measured case had a halogen, a precursor or a large ligand, or was on Mo or a silicide.", "In all 26 whole reactions that were checked against tabulated enthalpies (of metal halides, carbonyls and RuO₄), all four methods put the way from the gaseous precursor to the film too far uphill, by a mean 1.6 to 1.9 eV a molecule (47% to 57% of the mean size). Their spread doesn't show this error, and how it's shared among the steps is unknown.", "That check is of clean faces. Among spectators only two values were checked, water's binding among O on Ru and CO's barrier to burning among O on Rh (with 0.44 of a layer, against the measured 0.5), and the mean absolute error was 0.18 eV (20% of the mean size) in rev-vdW-DF2, 0.33 (37%) in r²SCAN+rVV10, 0.18 (21%) in optB88-vdW and 0.27 (30%) in RPBE. These are too few for a pass.", "A lower arrangement may exist. A fragment that is no step's reactant has seldom had such a start.", "Of 161 random states and tops on covered faces, a search twice as long from another seed found one lower by over 0.1 eV for 29 (18%), by 1.12 eV at most, and only a higher one for 25. It found one for 1 of the 2 that had none.", "In 14 random cases with no spin in the narrower cells, VASP's r²SCAN+rVV10 gave the saddles' heights over their two ends within 0.008 eV of this program's on average (1.0% of their mean size), and 0.04 eV at worst."], "outcome": "Its barrier is unknown, which doesn't show that the step is slow. At the top that was found, a spectator had reacted or been pushed off, or an atom of the slab had left its site. That may mean that the layer leaves it no room or reacts with it, or only that the search failed.", "doubts": ["Some of these results are doubtful; see the notes after them."], "notes_on_the_results": {"doubts": ["AlH3(N(CH3)3)*, with the layer, moves an atom of the slab by about 0.79 Å, so it doesn't simply lie on the face as that was cut.", "In rev-vdW-DF2 2 of 6 starts of AlH3(N(CH3)3)* didn't stay as they were. The lowest of those moved an atom of the surface by 1.9 Å, 0.14 eV above the given state."]}, "run_times": ["a search for a fragment's layers with the learned potential PET-MAD (260 atoms): 10,960 s on 16 vCPUs (AMD EPYC).", "anneals by molecular dynamics, and relaxations with a learned potential, and not DFT (170 atoms): 39 s on one shared H100.", "relaxations with a learned potential, and not DFT (170 atoms): 2 s on one shared H100.", "rev-vdW-DF2 relaxation of a slab in our DFT code, 4 runs (170 atoms): 253 to 529 s each on 16 vCPUs (AMD EPYC).", "rev-vdW-DF2 single point on a slab in our DFT code, with a search for lower electronic states, 3 runs (170 atoms): 78 to 328 s each on 16 vCPUs (AMD EPYC, Intel Xeon).", "a search for a fragment's poses with the learned potential PET-MAD (127 atoms): 2,120 s on 16 vCPUs (Intel Xeon).", "a search for a step's saddles with the learned potential PET-MAD, 2 runs (127 to 187 atoms): 2,092 to 3,755 s each on 16 vCPUs (AMD EPYC).", "a search for a fragment's poses among spectators with the learned potential PET-MAD (187 atoms): 5,065 s on 16 vCPUs (AMD EPYC).", "rev-vdW-DF2 search for a saddle and its ends in our DFT code, with the learned potential PET-MAD choosing the steps (187 atoms): 1,575 s on 16 vCPUs (AMD EPYC).", "r²SCAN+rVV10 single point on a slab in our DFT code, with a search for lower electronic states, 2 runs (170 to 187 atoms): 218 to 641 s each on 16 vCPUs (AMD EPYC, Intel Xeon).", "optB88-vdW single point on a slab in our DFT code, with a search for lower electronic states, 2 runs (170 to 187 atoms): 145 to 148 s each on 16 vCPUs (Intel Xeon).", "RPBE single point on a slab in our DFT code, with a search for lower electronic states, 2 runs (170 to 187 atoms): 87 to 94 s each on 16 vCPUs (AMD EPYC).", "a run of our DFT code that needed more memory (187 atoms): 491 s on 16 vCPUs (Intel Xeon).", "rev-vdW-DF2 single point on a slab in our DFT code, with a search for lower electronic states (187 atoms): 409 s on 32 vCPUs (Intel Xeon).", "rev-vdW-DF2 force constants of an adsorbate by finite differences in our DFT code, 3 runs (187 atoms): 979 to 1,704 s each on 16 vCPUs (AMD EPYC, Intel Xeon)."]}